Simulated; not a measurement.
{"material": "NiSi₂ on AlGaN₂(000-1)", "family": "contacts to nitride semiconductors", "design": {"semiconductor": "AlGaN2", "face": "(000-1)", "contact": "NiSi2"}, "name": "NiSi₂ on AlGaN₂(000-1)", "semiconductor": "AlGaN2", "semiconductor_face": "(000-1)", "contact": "NiSi2", "contact_structure": "fluorite type", "contact_space_group": "Fm-3m", "spin": "none, so any magnetic order is left out", "terminating_element": null, "segregated_element": null, "method": "Periodic cells of alternating semiconductor and contact, each with two interfaces and its own orientation of the contact, which takes the strain. The learned potential PET-MAD chose each cell's endings and arrangement. Our DFT code then relaxed all but the semiconductor's middle in r²SCAN (PAW, 480 eV). A barrier joins r²SCAN's Fermi level to the bulk's HSE06 band edges through the electrostatic potential in that middle, with spin–orbit coupling in the valence edge. It is the named face's, and the interface energy is the mean of that face's and the opposite one's. The interface energy is against the bulk semiconductor and the strained contact, whose strain energy is the learned potential's, at the chemical potentials given, which are in the middle of any range that is left free, and against the pure element for any added atoms. That with no reservoir has each cell at the potentials that favour it least, of those that the two crystals allow with the difference between the two mixed elements held as given. A relaxation has settled once its forces are under 0.12 eV/Å and the next step promises under 0.03 eV, or once they are under 0.35 eV/Å and two steps have gained under 0.03 eV.", "check_against_measurements": {"summary": "This method failed its comparison with measurements on such contacts. Against published electron barriers of 13 contacts on GaN and AlN, it was 1.16 eV off (root mean square), though studies of n-type and p-type layers differ by more than that among themselves. Within one study, the difference between two contacts was 1.00 eV off, which is worse than the 0.42 eV of predicting none. AlGaN₂, BN, most compounds and interface energies are unchecked. That comparison came before the search was made to favour stoichiometric faces, and a rerun of most of its cases was still worse than predicting none. The calculated gaps of GaN and AlN are 3.15 and 5.61 eV, against a measured 3.43 (Liu et al., MRS Proceedings) and 6.02 (Physical Review B 82, 075208, 2010). So these values are this method's, and aren't known to be a real contact's.", "properties": {}}, "notes": ["across this face the ordered alloy is a stack of pure planes, and each face is tried with only three of its four endings, so which parent compound's layer the contact meets, and a surplus of up to a plane, needn't be a preference", "on this polar face the barrier is rough, as the potential's slope in the semiconductor's middle is followed in a straight line to the face", "every interface is clean and at 0 K; the search lets the outer 3 to 4 Å of each crystal mix, which for a reactive metal can take up most or all of the contact, as that may be only 11 Å thick", "the search is short and can miss the lowest arrangement, and the barriers have no image lowering or band bending", "the k-mesh is shifted to leave out the zone's centre, so states at a band's very edge aren't sampled; a negative barrier means that the Fermi level lies in the band, and its size is rough", "VASP supplied the band edges' small steps from the k-mesh to the true extrema, and the spin–orbit shift", "the two mixed elements' chemical potentials differ as the energies of formation of AlN and GaN do, or as nearly as the contact allows", "in choosing the cells, any more or less N than a stoichiometric face has was priced at whichever end of the semiconductor's range of chemical potentials favours it least", "AlGaN₂ is an ordered crystal, which stands for the alloy with equal parts", "the search could add or remove outer atoms, so the element that meets the contact needn't be the one that usually ends this face"], "electron_barrier_eV": 1.03, "hole_barrier_eV": 3.15, "hse06_band_gap_eV": 4.18, "interface_energy_J_per_m2": 1.06, "interface_energy_with_no_reservoir_J_per_m2": 1.32, "values_are": "means over the cells", "cells_without_a_result": 0, "barrier_standard_error_eV": 0.66, "barrier_standard_error_is": "from these cells' scatter", "chemical_potentials_against_the_elements_eV": {"Al": -2.6, "Ga": -0.65, "N": -0.65, "Ni": -0.53, "Si": -0.26}, "cells": [{"contact_face": "(100)", "contact_strains_percent": [1.2, -2.7], "area_angstrom2": 42.8, "formula": "Al25Ga21N49Ni15Si31", "electron_barrier_eV": 1.68, "hole_barrier_eV": 2.5, "interface_energy_J_per_m2": 1.07, "rough_electron_barrier_at_the_opposite_face_eV": 1.48, "k_mesh": [6, 4, 1], "largest_force_eV_per_angstrom": 0.139, "relaxation_settled": true, "thickest_mixed_layer_angstrom": 0.6, "contact_atoms": 46, "contact_atoms_over_3.6_angstrom_from_the_semiconductors": 31, "structure_from_the_learned_potential": {"lattice_angstrom": [[4.718, 2.724, 0.0], [-6.291, 5.448, 0.0], [3.755, -0.567, 38.877]], "species": ["Si", "Si", "Si", "Si", "Si", "Si", "Ni", "Ni", "Ni", "Si", "Si", "Si", "Ga", "N", "N", "N", "N", "Al", "Al", "N", "Al", "Al", "N", "N", "N", "N", "Al", "Ga", "Ga", "Ga", "Ga", "N", "N", "N", "N", "N", "Ga", "Al", "Al", "Al", "Al", "Al", "N", "N", "N", "N", "N", "Ga", "Ga", "Ga", "Ga", "Ga", "N", "N", "N", "N", "N", "Al", "Al", "Al", "Al", "Al", "N", "N", "N", "N", "N", "Ga", "Ga", "Ga", "Ga", "Ga", "N", "N", "N", "N", "N", "Al", "Al", "Al", "Al", "Al", "N", "N", "N", "N", "N", "Ga", "Ga", "Ga", "Ga", "Ga", "N", "N", "N", "N", "N", "Al", "Al", "Al", "Al", "Al", "N", "N", "N", "N", "N", "Si", "Si", "Si", "Si", "Ni", "Ni", "Ni", "Si", "Si", "Si", "Si", "Si", "Si", "Ni", "Ni", "Ni", "Si", "Si", "Si", "Si", "Si", "Si", "Ni", "Ni", "Ni", "Si", "Si", "Si", "Si", "Si", "Si", "Ni", "Ni", "Ni"], "cartesian_positions_angstrom": [[3.748, 2.23, -15.819], [1.492, 0.925, -15.864], [2.492, 4.429, -15.91], [0.176, 3.128, -15.957], [-3.446, 4.006, -15.959], [-1.19, 5.343, -15.887], [-5.322, 4.492, -14.849], [-1.597, 3.435, -14.692], [1.855, 2.745, -14.52], [-0.014, 3.651, -13.16], [-4.777, 6.263, -13.025], [-1.488, 6.413, -12.96], [-3.378, 3.817, -13.314], [1.178, 2.532, -12.468], [-5.932, 5.235, -12.21], [-3.118, 5.753, -12.413], [-0.098, 5.283, -12.364], [-6.255, 5.434, -10.419], [1.557, 2.706, -10.56], [-3.162, 3.653, -9.957], [-3.148, 5.495, -10.482], [-0.007, 5.429, -10.466], [3.13, 3.607, -9.963], [1.587, 0.938, -9.882], [-1.566, 6.328, -9.876], [0.029, 3.626, -9.896], [-1.572, 2.721, -10.038], [1.575, 0.917, -7.921], [-1.576, 6.342, -7.914], [3.145, 3.577, -7.908], [0.049, 3.648, -7.888], [-1.576, 2.719, -7.378], [-3.151, 5.458, -7.265], [0.0, 5.451, -7.271], [-6.282, 5.44, -7.286], [1.58, 2.716, -7.256], [-3.184, 3.668, -7.898], [-3.144, 5.45, -5.359], [-1.573, 2.721, -5.398], [-0.0, 5.449, -5.36], [0.005, -0.001, -5.37], [1.576, 2.719, -5.353], [-4.718, 6.353, -4.816], [-3.138, 3.626, -4.834], [-1.572, 6.356, -4.82], [3.148, 3.637, -4.834], [-0.006, 3.627, -4.836], [-4.718, 6.356, -2.846], [-3.145, 3.632, -2.846], [-1.573, 6.356, -2.846], [3.145, 3.632, -2.846], [0.0, 3.632, -2.846], [-3.145, 5.448, -2.178], [-1.573, 2.724, -2.178], [0.0, 5.448, -2.178], [0.0, 0.0, -2.178], [1.573, 2.724, -2.178], [-3.145, 5.448, -0.286], [-1.573, 2.724, -0.286], [0.0, 5.448, -0.286], [0.0, 0.0, -0.286], [1.573, 2.724, -0.286], [-4.718, 6.356, 0.286], [-3.145, 3.632, 0.286], [-1.573, 6.356, 0.286], [3.145, 3.632, 0.286], [0.0, 3.632, 0.286], [-4.718, 6.356, 2.252], [-3.145, 3.632, 2.252], [-1.573, 6.356, 2.252], [3.145, 3.632, 2.252], [0.0, 3.632, 2.252], [-3.145, 5.448, 2.919], [-1.573, 2.724, 2.919], [0.0, 5.448, 2.919], [0.0, 0.0, 2.919], [1.573, 2.724, 2.919], [-3.146, 5.448, 4.804], [-1.57, 2.718, 4.807], [0.0, 5.447, 4.804], [-0.004, 0.006, 4.807], [1.579, 2.728, 4.812], [-4.72, 6.355, 5.387], [-3.144, 3.63, 5.384], [-1.573, 6.358, 5.384], [3.148, 3.633, 5.419], [-0.001, 3.631, 5.388], [-3.133, 3.627, 7.328], [-1.572, 6.371, 7.328], [1.559, 0.911, 7.336], [-0.005, 3.62, 7.336], [3.15, 3.636, 7.4], [-3.147, 5.45, 7.993], [-0.001, 5.448, 7.993], [1.556, 2.716, 8.024], [-1.576, 2.75, 8.058], [-6.271, 5.434, 8.057], [-3.164, 5.442, 9.84], [-0.015, 5.437, 9.84], [1.639, 2.763, 9.912], [-1.559, 2.673, 9.965], [-0.038, 0.04, 9.964], [3.152, 3.637, 10.443], [-1.583, 6.301, 10.498], [-3.199, 3.652, 10.498], [1.596, 0.925, 10.516], [0.027, 3.646, 10.518], [0.262, 3.984, 12.267], [-4.285, 6.411, 12.266], [-1.832, 6.129, 12.276], [-3.475, 3.527, 12.276], [-5.214, 4.731, 13.553], [-1.657, 4.017, 13.556], [1.923, 2.928, 13.536], [-2.136, 2.08, 14.741], [3.879, 2.559, 14.742], [1.514, 1.142, 14.835], [0.172, 3.465, 14.836], [-1.087, 5.739, 14.919], [-3.438, 4.367, 14.921], [-2.921, 6.212, 16.259], [0.771, 5.264, 16.253], [-0.298, 1.642, 16.216], [0.232, 3.451, 17.545], [3.898, 2.566, 17.543], [-3.431, 4.372, 17.557], [-1.072, 5.737, 17.56], [-2.118, 2.091, 17.538], [1.534, 1.2, 17.552], [-5.267, 4.826, 18.9], [-1.598, 3.914, 18.891], [2.062, 3.015, 18.911], [-2.128, 2.107, 20.258], [1.552, 1.19, 20.252], [-1.078, 5.728, 20.25], [-3.427, 4.371, 20.258], [0.234, 3.474, 20.254], [3.898, 2.545, 20.24], [-2.91, 6.176, 21.557], [0.754, 5.31, 21.578], [-0.287, 1.633, 21.54]]}, "structure_relaxed_in_r2scan": {"lattice_angstrom": [[4.718, 2.724, 0.0], [-6.291, 5.448, 0.0], [3.793, -0.476, 38.842]], "species": ["Si", "Si", "Si", "Si", "Si", "Si", "Ni", "Ni", "Ni", "Si", "Si", "Si", "Ga", "N", "N", "N", "N", "Al", "Al", "N", "Al", "Al", "N", "N", "N", "N", "Al", "Ga", "Ga", "Ga", "Ga", "N", "N", "N", "N", "N", "Ga", "Al", "Al", "Al", "Al", "Al", "N", "N", "N", "N", "N", "Ga", "Ga", "Ga", "Ga", "Ga", "N", "N", "N", "N", "N", "Al", "Al", "Al", "Al", "Al", "N", "N", "N", "N", "N", "Ga", "Ga", "Ga", "Ga", "Ga", "N", "N", "N", "N", "N", "Al", "Al", "Al", "Al", "Al", "N", "N", "N", "N", "N", "Ga", "Ga", "Ga", "Ga", "Ga", "N", "N", "N", "N", "N", "Al", "Al", "Al", "Al", "Al", "N", "N", "N", "N", "N", "Si", "Si", "Si", "Si", "Ni", "Ni", "Ni", "Si", "Si", "Si", "Si", "Si", "Si", "Ni", "Ni", "Ni", "Si", "Si", "Si", "Si", "Si", "Si", "Ni", "Ni", "Ni", "Si", "Si", "Si", "Si", "Si", "Si", "Ni", "Ni", "Ni"], "cartesian_positions_angstrom": [[3.698, 2.149, -15.887], [1.427, 0.83, -15.876], [2.448, 4.34, -15.914], [0.127, 3.021, -15.923], [-3.516, 3.92, -15.962], [-1.226, 5.246, -15.873], [-5.408, 4.412, -14.843], [-1.666, 3.368, -14.697], [1.891, 2.598, -14.544], [-0.466, 3.419, -12.761], [-4.815, 6.263, -12.989], [-1.542, 6.352, -12.943], [-3.507, 3.704, -13.34], [1.116, 2.5, -12.474], [-5.968, 5.202, -12.231], [-3.161, 5.704, -12.406], [-0.225, 5.222, -12.318], [-6.28, 5.429, -10.432], [1.535, 2.711, -10.56], [-3.164, 3.634, -9.956], [-3.167, 5.469, -10.474], [-0.031, 5.413, -10.429], [3.121, 3.624, -9.982], [1.57, 0.926, -9.878], [-1.594, 6.333, -9.85], [0.025, 3.621, -9.832], [-1.543, 2.745, -10.498], [1.57, 0.916, -7.928], [-1.586, 6.344, -7.907], [3.125, 3.628, -7.976], [0.009, 3.62, -7.903], [-1.587, 2.713, -7.287], [-3.16, 5.433, -7.266], [0.001, 5.448, -7.268], [-6.308, 5.454, -7.288], [1.583, 2.721, -7.256], [-3.153, 3.63, -7.955], [-3.152, 5.441, -5.375], [-1.58, 2.718, -5.385], [-0.001, 5.448, -5.375], [-0.008, 0.002, -5.386], [1.575, 2.722, -5.37], [-4.724, 6.352, -4.808], [-3.148, 3.628, -4.806], [-1.578, 6.356, -4.813], [3.144, 3.631, -4.806], [-0.006, 3.628, -4.813], [-4.718, 6.356, -2.846], [-3.145, 3.632, -2.846], [-1.573, 6.356, -2.846], [3.145, 3.632, -2.846], [0.0, 3.632, -2.846], [-3.145, 5.448, -2.178], [-1.573, 2.724, -2.178], [0.0, 5.448, -2.178], [0.0, 0.0, -2.178], [1.573, 2.724, -2.178], [-3.145, 5.448, -0.286], [-1.573, 2.724, -0.286], [0.0, 5.448, -0.286], [0.0, 0.0, -0.286], [1.573, 2.724, -0.286], [-4.718, 6.356, 0.286], [-3.145, 3.632, 0.286], [-1.573, 6.356, 0.286], [3.145, 3.632, 0.286], [0.0, 3.632, 0.286], [-4.718, 6.356, 2.252], [-3.145, 3.632, 2.252], [-1.573, 6.356, 2.252], [3.145, 3.632, 2.252], [0.0, 3.632, 2.252], [-3.145, 5.448, 2.919], [-1.573, 2.724, 2.919], [0.0, 5.448, 2.919], [0.0, 0.0, 2.919], [1.573, 2.724, 2.919], [-3.147, 5.448, 4.809], [-1.571, 2.716, 4.814], [-0.001, 5.446, 4.809], [-0.006, 0.005, 4.814], [1.579, 2.727, 4.82], [-4.719, 6.354, 5.38], [-3.145, 3.63, 5.377], [-1.574, 6.357, 5.377], [3.148, 3.633, 5.414], [-0.002, 3.631, 5.38], [-3.135, 3.627, 7.329], [-1.571, 6.367, 7.329], [1.56, 0.908, 7.338], [-0.006, 3.62, 7.338], [3.151, 3.635, 7.411], [-3.146, 5.448, 7.983], [0.0, 5.447, 7.984], [1.554, 2.713, 8.006], [-1.578, 2.753, 8.039], [-6.268, 5.428, 8.039], [-3.16, 5.44, 9.842], [-0.013, 5.438, 9.843], [1.63, 2.758, 9.911], [-1.566, 2.676, 9.965], [-0.038, 0.03, 9.965], [3.152, 3.636, 10.388], [-1.581, 6.299, 10.489], [-3.198, 3.652, 10.487], [1.592, 0.922, 10.488], [0.021, 3.642, 10.488], [0.266, 3.964, 12.248], [-4.297, 6.415, 12.246], [-1.841, 6.11, 12.28], [-3.495, 3.521, 12.279], [-5.215, 4.747, 13.518], [-1.644, 4.017, 13.523], [1.958, 2.95, 13.465], [-2.129, 2.079, 14.719], [3.874, 2.563, 14.724], [1.533, 1.163, 14.792], [0.195, 3.465, 14.791], [-1.101, 5.745, 14.884], [-3.434, 4.375, 14.886], [-2.928, 6.228, 16.24], [0.771, 5.262, 16.215], [-0.288, 1.642, 16.161], [0.227, 3.454, 17.503], [3.895, 2.582, 17.523], [-3.442, 4.376, 17.523], [-1.076, 5.731, 17.529], [-2.114, 2.085, 17.5], [1.526, 1.199, 17.53], [-5.277, 4.823, 18.868], [-1.605, 3.901, 18.832], [2.044, 3.016, 18.862], [-2.14, 2.109, 20.217], [1.539, 1.199, 20.214], [-1.09, 5.719, 20.204], [-3.426, 4.37, 20.217], [0.219, 3.47, 20.222], [3.879, 2.548, 20.201], [-2.918, 6.182, 21.5], [0.745, 5.304, 21.543], [-0.305, 1.63, 21.508]]}}, {"contact_face": "(111)", "contact_strains_percent": [-4.6, -4.6], "area_angstrom2": 34.3, "formula": "Al16Ga16N32Ni13Si24", "electron_barrier_eV": 0.37, "hole_barrier_eV": 3.81, "interface_energy_J_per_m2": 1.04, "rough_electron_barrier_at_the_opposite_face_eV": 2.46, "k_mesh": [6, 6, 1], "largest_force_eV_per_angstrom": 0.104, "relaxation_settled": true, "thickest_mixed_layer_angstrom": 0.0, "contact_atoms": 37, "contact_atoms_over_3.6_angstrom_from_the_semiconductors": 25, "structure_from_the_learned_potential": {"lattice_angstrom": [[6.291, 0.0, 0.0], [3.145, 5.448, 0.0], [-0.144, -0.015, 34.476]], "species": ["Si", "Si", "Si", "Si", "Si", "Si", "Ni", "Ni", "Ni", "Si", "Si", "Si", "Ga", "Ga", "Ga", "N", "Ga", "N", "N", "N", "Al", "Al", "Al", "Al", "N", "N", "N", "N", "Ga", "Ga", "Ga", "Ga", "N", "N", "N", "N", "Al", "Al", "Al", "Al", "N", "N", "N", "N", "Ga", "Ga", "Ga", "Ga", "N", "N", "N", "N", "Al", "Al", "Al", "Al", "N", "N", "N", "N", "Ga", "Ga", "Ga", "Ga", "N", "N", "N", "N", "Al", "Al", "Al", "Al", "N", "N", "N", "N", "Si", "Si", "Si", "Si", "Ni", "Ni", "Ni", "Ni", "Si", "Si", "Si", "Si", "Si", "Ni", "Ni", "Ni", "Si", "Si", "Si", "Si", "Si", "Si", "Ni", "Ni", "Ni"], "cartesian_positions_angstrom": [[7.858, 4.549, -13.502], [4.72, 2.734, -13.545], [1.569, 0.918, -13.363], [3.692, 4.595, -11.895], [3.618, 0.908, -11.894], [6.849, 2.686, -11.896], [4.721, 2.73, -11.353], [7.863, 4.544, -11.281], [1.574, 0.912, -10.885], [2.722, 2.835, -10.264], [5.627, 0.947, -10.26], [5.808, 4.407, -10.259], [4.803, 0.919, -7.929], [6.245, 3.699, -7.93], [1.575, 0.907, -8.035], [7.78, 2.707, -7.29], [3.115, 3.555, -7.93], [3.175, 0.083, -7.289], [4.722, 2.726, -7.26], [6.349, -0.065, -7.289], [0.02, -0.018, -5.38], [7.841, 2.717, -5.38], [6.299, 5.472, -5.379], [4.719, 2.723, -5.366], [4.738, 0.903, -4.816], [6.285, 3.648, -4.816], [1.574, 0.907, -4.81], [3.134, 3.616, -4.816], [4.718, 0.908, -2.846], [6.291, 3.632, -2.846], [1.573, 0.908, -2.846], [3.145, 3.632, -2.846], [0.0, 0.0, -2.178], [7.864, 2.724, -2.178], [6.291, 5.448, -2.178], [4.718, 2.724, -2.178], [0.0, 0.0, -0.286], [7.864, 2.724, -0.286], [6.291, 5.448, -0.286], [4.718, 2.724, -0.286], [4.718, 0.908, 0.286], [6.291, 3.632, 0.286], [1.573, 0.908, 0.286], [3.145, 3.632, 0.286], [4.718, 0.908, 2.252], [6.291, 3.632, 2.252], [1.573, 0.908, 2.252], [3.145, 3.632, 2.252], [0.0, 0.0, 2.919], [7.864, 2.724, 2.919], [6.291, 5.448, 2.919], [4.718, 2.724, 2.919], [0.004, -0.0, 4.801], [7.864, 2.723, 4.795], [6.291, 5.45, 4.797], [4.719, 2.725, 4.793], [4.718, 0.911, 5.392], [6.289, 3.632, 5.402], [1.575, 0.912, 5.405], [3.145, 3.625, 5.4], [4.72, 0.916, 7.324], [6.288, 3.635, 7.339], [3.139, 3.615, 7.337], [1.578, 0.92, 7.348], [3.141, 5.438, 7.991], [3.16, 0.004, 8.036], [4.721, 2.723, 8.068], [7.848, 2.739, 8.074], [3.146, 5.417, 9.825], [3.17, 0.012, 9.891], [4.725, 2.725, 9.933], [7.826, 2.744, 9.954], [1.57, 0.899, 10.392], [3.131, 3.608, 10.53], [4.767, 0.889, 10.533], [6.248, 3.687, 10.627], [1.376, 0.573, 12.125], [3.329, 3.94, 12.31], [5.021, 0.818, 12.332], [6.042, 3.926, 12.488], [7.0, 2.056, 13.538], [2.98, 0.667, 13.573], [4.61, 2.603, 13.646], [7.888, 4.436, 13.696], [2.6, 2.696, 14.632], [5.549, 0.841, 14.787], [1.501, 0.855, 15.819], [7.632, 4.501, 16.021], [4.632, 2.802, 16.024], [5.606, 4.567, 16.983], [5.611, 0.907, 17.032], [2.478, 2.716, 16.978], [3.509, 0.915, 17.802], [6.676, 2.723, 17.781], [3.519, 4.54, 17.799], [5.627, 4.521, 19.297], [5.602, 0.904, 19.316], [2.487, 2.734, 19.298], [3.484, 0.898, 20.167], [6.695, 2.693, 20.154], [3.535, 4.566, 20.166]]}, "structure_relaxed_in_r2scan": {"lattice_angstrom": [[6.291, 0.0, 0.0], [3.145, 5.448, 0.0], [-0.197, 0.038, 34.405]], "species": ["Si", "Si", "Si", "Si", "Si", "Si", "Ni", "Ni", "Ni", "Si", "Si", "Si", "Ga", "Ga", "Ga", "N", "Ga", "N", "N", "N", "Al", "Al", "Al", "Al", "N", "N", "N", "N", "Ga", "Ga", "Ga", "Ga", "N", "N", "N", "N", "Al", "Al", "Al", "Al", "N", "N", "N", "N", "Ga", "Ga", "Ga", "Ga", "N", "N", "N", "N", "Al", "Al", "Al", "Al", "N", "N", "N", "N", "Ga", "Ga", "Ga", "Ga", "N", "N", "N", "N", "Al", "Al", "Al", "Al", "N", "N", "N", "N", "Si", "Si", "Si", "Si", "Ni", "Ni", "Ni", "Ni", "Si", "Si", "Si", "Si", "Si", "Ni", "Ni", "Ni", "Si", "Si", "Si", "Si", "Si", "Si", "Ni", "Ni", "Ni"], "cartesian_positions_angstrom": [[7.864, 4.534, -13.444], [4.728, 2.721, -13.511], [1.569, 0.909, -13.296], [3.688, 4.599, -11.841], [3.611, 0.902, -11.838], [6.853, 2.685, -11.85], [4.72, 2.728, -11.318], [7.863, 4.543, -11.198], [1.57, 0.913, -10.796], [2.729, 2.82, -10.249], [5.631, 0.955, -10.246], [5.795, 4.405, -10.243], [4.79, 0.919, -7.944], [6.244, 3.693, -7.947], [1.572, 0.909, -8.086], [7.782, 2.708, -7.28], [3.116, 3.564, -7.945], [3.169, 0.081, -7.278], [4.717, 2.726, -7.24], [6.345, -0.059, -7.279], [0.017, -0.015, -5.393], [7.84, 2.718, -5.394], [6.295, 5.473, -5.393], [4.718, 2.725, -5.372], [4.735, 0.905, -4.795], [6.285, 3.65, -4.795], [1.572, 0.909, -4.792], [3.133, 3.62, -4.796], [4.718, 0.908, -2.846], [6.291, 3.632, -2.846], [1.573, 0.908, -2.846], [3.145, 3.632, -2.846], [0.0, 0.0, -2.178], [7.864, 2.724, -2.178], [6.291, 5.448, -2.178], [4.718, 2.724, -2.178], [0.0, 0.0, -0.286], [7.864, 2.724, -0.286], [6.291, 5.448, -0.286], [4.718, 2.724, -0.286], [4.718, 0.908, 0.286], [6.291, 3.632, 0.286], [1.573, 0.908, 0.286], [3.145, 3.632, 0.286], [4.718, 0.908, 2.252], [6.291, 3.632, 2.252], [1.573, 0.908, 2.252], [3.145, 3.632, 2.252], [0.0, 0.0, 2.919], [7.864, 2.724, 2.919], [6.291, 5.448, 2.919], [4.718, 2.724, 2.919], [0.006, -0.006, 4.811], [7.865, 2.717, 4.805], [6.293, 5.445, 4.806], [4.721, 2.72, 4.801], [4.722, 0.906, 5.384], [6.292, 3.627, 5.393], [1.579, 0.906, 5.4], [3.148, 3.618, 5.391], [4.73, 0.904, 7.33], [6.294, 3.626, 7.347], [3.144, 3.599, 7.344], [1.586, 0.907, 7.363], [3.148, 5.42, 7.967], [3.173, -0.007, 8.017], [4.729, 2.711, 8.047], [7.852, 2.726, 8.051], [3.161, 5.388, 9.824], [3.189, 0.002, 9.904], [4.733, 2.707, 9.947], [7.83, 2.723, 9.964], [1.579, 0.877, 10.331], [3.133, 3.582, 10.489], [4.792, 0.876, 10.5], [6.261, 3.673, 10.594], [1.367, 0.55, 12.083], [3.345, 3.942, 12.289], [5.117, 0.816, 12.315], [6.064, 3.931, 12.477], [7.019, 2.018, 13.526], [3.048, 0.685, 13.42], [4.624, 2.599, 13.597], [7.923, 4.451, 13.664], [2.6, 2.692, 14.606], [5.542, 0.857, 14.778], [1.413, 0.936, 15.982], [7.595, 4.532, 15.996], [4.599, 2.85, 15.987], [5.567, 4.599, 16.98], [5.529, 0.951, 17.021], [2.46, 2.775, 16.965], [3.452, 0.952, 17.821], [6.639, 2.756, 17.761], [3.471, 4.597, 17.795], [5.577, 4.56, 19.284], [5.54, 0.95, 19.306], [2.446, 2.783, 19.282], [3.427, 0.934, 20.175], [6.655, 2.732, 20.134], [3.483, 4.616, 20.161]]}}], "notes_on_the_results": {"notes": ["the search could add or remove atoms at the chemical potentials given, as if from a reservoir, and the interface energy includes what that gained; had the two crystals been their only source, with pure elements left over or the alloy's proportions shifted, the same cells would give 1.32 J/m², or less if those elements reacted in turn"]}, "run_times": ["structure search with the learned potential PET-MAD, 2 runs (101 to 141 atoms): 666 to 757 s each on 16 vCPUs (AMD EPYC).", "r²SCAN relaxation in our DFT code, 2 runs (101 to 141 atoms): 219 to 467 s each on 16 vCPUs (AMD EPYC).", "r²SCAN single point in our DFT code (141 atoms): 600 s on 16 vCPUs (AMD EPYC).", "r²SCAN single point in our DFT code (101 atoms): 88 s on 16 vCPUs (AMD EPYC)."]}